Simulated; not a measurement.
{"formula": "KMgH9C2O10", "space_group": "P-1", "property": "dielectric response", "method": {"name": "r²SCAN perturbation theory, at 0 K", "program": "dft", "known_error": "In our tests against measurements, in r²SCAN, electronic permittivities of main-group and closed-shell compounds were typically 4% too high (65 crystals), but no tested crystal was molecular or hydrogen-bonded."}, "notes": ["The indices and the reflectance, at normal incidence, hold well below the gap and above the vibrations, and the polarisability is by Clausius and Mossotti's relation. A single permittivity is a mean over directions, and the single index and the reflectance follow from the mean electronic permittivity. The principal indices are listed lowest first, and the birefringence is their spread.", "Tensors have x along a and y in the plane of a and b, and a Born tensor is that of the atom at its site's listed position, with a row for each direction of the field. An element's sites are numbered in the structure's order.", "The listed frequencies are harmonic, at Γ and transverse, with each degenerate set given once, and a negative one is imaginary. Stability away from Γ wasn't calculated.", "The remaining notes are on the crystal's structure and ground state.", "The gap in r²SCAN is typically 20 to 30% too narrow, by our tests."], "caution": "Some of these results are doubtful; see the notes after them.", "values": {"static_permittivity": null, "electronic_permittivity": 2.29, "ionic_permittivity": null, "refractive_index": 1.51, "principal_refractive_indices": [1.431, 1.545, 1.557], "birefringence": 0.126, "reflectance_below_the_gap": 0.042, "electronic_polarisability_Å3_per_formula_unit": 14.9, "static_permittivity_tensor": null, "electronic_permittivity_tensor": [[2.31, 0.08, 0.12], [0.08, 2.35, -0.12], [0.12, -0.12, 2.2]], "born_charges_e": [{"site": "K", "mean": 1.23, "tensor": [[1.28, 0.04, 0.01], [0.03, 1.27, -0.01], [0.05, -0.04, 1.13]]}, {"site": "Mg", "mean": 2.09, "tensor": [[1.9, -0.07, -0.02], [-0.22, 2.21, -0.24], [0, -0.2, 2.17]]}, {"site": "H1", "mean": 1.04, "tensor": [[1.37, 1.23, 0.5], [0.8, 1.17, 0.48], [0.63, 0.77, 0.57]]}, {"site": "H2", "mean": 0.54, "tensor": [[0.85, -0.05, -0.16], [0.08, 0.34, 0.01], [-0.19, 0.08, 0.44]]}, {"site": "H3", "mean": 0.65, "tensor": [[0.83, -0.42, 0.46], [-0.27, 0.55, -0.16], [0.38, -0.23, 0.58]]}, {"site": "H4", "mean": 0.65, "tensor": [[0.4, 0.2, -0.18], [0.29, 0.77, -0.43], [-0.22, -0.43, 0.76]]}, {"site": "H5", "mean": 0.67, "tensor": [[0.34, -0.15, 0.05], [-0.37, 1.32, -0.03], [0.06, 0, 0.36]]}, {"site": "C", "mean": 2.05, "tensor": [[2.11, 0.72, 0.99], [0.79, 2.24, -0.65], [1.08, -0.82, 1.78]]}, {"site": "O1", "mean": -1.1, "tensor": [[-1.34, 0.21, -0.22], [0, -1.02, 0.07], [-0.11, 0.11, -0.95]]}, {"site": "O2", "mean": -1.55, "tensor": [[-1.78, -0.5, -0.8], [-0.36, -1.33, 0.2], [-0.89, 0.12, -1.54]]}, {"site": "O3", "mean": -1.41, "tensor": [[-1.14, -0.14, -0.01], [-0.14, -1.83, 0.66], [-0.06, 0.69, -1.26]]}, {"site": "O4", "mean": -1.45, "tensor": [[-1.71, -0.46, -0.45], [-0.43, -1.74, -0.01], [-0.47, 0.05, -0.91]]}, {"site": "O5", "mean": -1.22, "tensor": [[-0.85, -0.02, 0.07], [0.1, -1.63, 0.21], [0.09, 0.18, -1.19]]}], "infrared_active_frequencies_cm-1": [-508, 76, 96, 126, 136, 146, 178, 181, 208, 229, 233, 268, 352, 363, 420, 465, 622, 686, 691, 701, 775, 832, 855, 871, 948, 1075, 1274, 1487, 1525, 1662, 1677, 1693, 3172, 3251, 3321, 3544], "permittivity_that_each_adds": null, "other_optical_frequencies_cm-1": [75, 126, 140, 157, 187, 205, 234, 263, 285, 321, 382, 448, 616, 693, 741, 796, 819, 852, 868, 896, 960, 1092, 1420, 1524, 1674, 1692, 3163, 3247, 3314, 3540], "highest_polar_longitudinal_frequency_cm-1": 3573}, "measured": ["Measured: refractive index 1.43 (triclinic, at 589 nm, least principal value).", "Measured: refractive index 1.542 (triclinic, at 589 nm, greatest principal value)."], "structure": {"cell": {"a": 5.305, "b": 6.669, "c": 6.985, "alpha": 116.32, "beta": 90.55, "gamma": 107.5}, "sites": [["K", "1a", 0, 0, 0], ["Mg", "1h", 0.5, 0.5, 0.5], ["H", "1c", 0, 0.5, 0], ["H", "2i", 0.0034, 0.668, 0.4256], ["H", "2i", 0.195, 0.2061, 0.5991], ["H", "2i", 0.3639, 0.7472, 0.8734], ["H", "2i", 0.4245, 0.9176, 0.7609], ["C", "2i", 0.3722, 0.6938, 0.2024], ["O", "2i", 0.1374, 0.2714, 0.51], ["O", "2i", 0.1983, 0.6721, 0.0524], ["O", "2i", 0.2927, 0.5681, 0.2986], ["O", "2i", 0.3919, 0.1597, 0.7564], ["O", "2i", 0.4629, 0.7847, 0.7682]], "relaxed_in": "r²SCAN", "starting_structure": "a calculated one from the Materials Project"}, "ground_state": {"method": "r²SCAN", "program": "dft", "energy_above_hull_meV_per_atom": 1, "magnetic_order": "none"}, "notes_on_the_results": {"notes": ["The static permittivity is too unsure to count as a result. A vibration at Γ is imaginary, at 508i cm⁻¹, so in r²SCAN the crystal would distort, unless zero-point motion or heat holds it. The ions' response holds only at a minimum. Moving the atoms along the vibration at 508i cm⁻¹ would lower the space group to P1. From the electrons and the real vibrations alone, the static permittivity would be principal values of 4.89, 5.33 and 7.62, with a mean of 5.95. That leaves out a polar vibration that came out imaginary or at zero, so a real crystal's value may be far higher for a field along that vibration's dipole.", "The lowest optical vibration's kinetic energy is 72% H, 13% C and 12% O, and the highest one's 94% H.", "By site, the lowest vibration's kinetic energy is 68% H1 and 13% C.", "A proton lies in a short hydrogen bond, which harmonic vibrations describe poorly.", "The structure's symmetry forbids piezoelectricity."]}, "run_times": {"this_property": ["r²SCAN DFPT Γ-point phonons, permittivity and Born charges with their ground state (23 atoms, 60 k-points, further k-points of its own for the field's response): 62 s on 16 vCPUs (Intel Xeon)."]}}